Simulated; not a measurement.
{"formula": "TlPuH2Cl8", "space_group": "P-1", "property": "effective masses", "method": {"name": "r²SCAN+rVV10 without spin–orbit coupling or phonons, as the bare bands' conductivity masses, averaged over each edge's carriers at 300 K", "program": "The DFT code and BoltzTraP2 26.3.1", "known_error": "We have no test on magnets or on bands as narrow as its electrons', whose masses depend strongly on the functional, and whose real carriers often hop as small polarons."}, "notes": ["A carrier's mass is the harmonic mean over directions.", "The distance to the next band is the least at one k-point, among the states within 0.1 eV of the edge.", "A density-of-states mass is that of one band with both spins which would hold as many carriers.", "The moments are held in their order, which a real crystal may have lost at 300 K. Another order, even of nearly the same energy, can halve or double a heavy mass.", "Values are capped at 50 mₑ. A heavier mass is only rough, and the interpolation's noise can make it far too light.", "In reality an actinide's 5f bands are much changed by spin–orbit coupling and by correlation, which are left out, so the figures for any edge that is made of them are only a rough guide.", "Coordinates of k are in the reciprocal axes of the conventional cell.", "The remaining notes are on the crystal's structure and ground state.", "A partly filled 5f shell has several states in r²SCAN, and a calculation can end in one that is up to 0.1 eV per atom above the lowest, with another gap and another ranking of the magnetic orders.", "r²SCAN puts the filled 5f levels of plutonium too high and the empty ones too low, so the real gap may be much wider than r²SCAN's, as it was by 1.5 to 2 eV in our tests of three dioxides.", "r²SCAN+rVV10 can choose the wrong magnetic order, or give one to a crystal that really has none."], "caution": "Some of these results are doubtful; see the notes after them.", "values": {"electron_mass_mₑ": "over 50", "electron_masses_by_direction_mₑ": {"along a": "over 50", "at 12° from the normal to the ab plane": "over 50", "at 15° from b": "over 50"}, "electron_density_of_states_mass_mₑ": 22, "effective_density_of_conduction_states_at_300_K_per_cm3": 2.5e+21, "conduction_bottom_at": "zone-boundary point k = (0.5, 0.5, 0.5)", "distance_to_the_next_conduction_band_of_its_spin_eV": 0.15, "distance_to_the_conduction_bottom_of_the_other_spin_eV": 0.56, "hole_mass_mₑ": 1.5, "hole_masses_by_direction_mₑ": {"at 11° from [01−1]": 0.65, "at 12° from the normal to the bc plane": 2.0, "at 8° from [011]": "over 50"}, "hole_density_of_states_mass_mₑ": 1.9, "effective_density_of_valence_states_at_300_K_per_cm3": 6.6e+19, "valence_top_at": "zone-boundary point k = (0.5, 0.5, 0)", "distance_to_the_next_valence_band_of_its_spin_eV": 0.26, "distance_to_the_valence_top_of_the_other_spin_eV": 0.29}, "structure": {"cell": {"a": 6.281, "b": 7.704, "c": 7.112, "alpha": 73.98, "beta": 87.38, "gamma": 81.39}, "sites": [["Tl", "1a", 0, 0, 0], ["Pu", "1g", 0, 0.5, 0.5], ["H", "2i", 0.331, 0.3213, 0.114], ["Cl", "2i", 0.2138, 0.1866, 0.5873], ["Cl", "2i", 0.176, 0.5796, 0.1612], ["Cl", "2i", 0.2808, 0.6246, 0.6358], ["Cl", "2i", 0.4144, 0.1579, 0.1065]], "relaxed_in": "r²SCAN+rVV10", "starting_structure": "a calculated one from the Alexandria database"}, "ground_state": {"method": "r²SCAN+rVV10", "program": "dft", "energy_above_hull_meV_per_atom": 79, "magnetic_order": "ferromagnetic", "kind_of_order_is_decided_in_this_method": false}, "notes_on_the_results": {"notes": ["The conduction band comes within 0.02 eV of its bottom at the zone-boundary point k = (0.5, 0.5, 0) too.", "Electrons, whose edge lies at the zone-boundary point k = (0.5, 0.5, 0.5): 530 mₑ along a, 6600 at 12° from the normal to the ab plane and 19000 at 15° from b, with a harmonic mean of 1400. Their band comes within 0.02 eV of that edge at the zone-boundary point k = (0.5, 0.5, 0), where the gap counts as direct. Their density-of-states mass, that of one band with both spins which would hold as many carriers as all their valleys do, is 21.6 mₑ. At the edge's own wavevector, the next band of its spin lies 0.17 eV higher. Among the states within 0.1 eV of the edge, that vertical distance falls to about 0.15 eV. The other spin's edge lies about 0.56 eV higher.", "Holes, whose edge lies at the zone-boundary point k = (0.5, 0.5, 0): 0.65 mₑ at 11° from [01−1], 2.03 at 12° from the normal to the bc plane and 68 at 8° from [011], with a harmonic mean of 1.47. Their density-of-states mass, that of one band with both spins which would hold as many carriers as all their valleys do, is 1.91 mₑ. At the edge's own wavevector, the next band of its spin lies 0.36 eV lower. Among the states within 0.1 eV of the edge, that vertical distance falls to about 0.26 eV. The other spin's edge lies about 0.29 eV lower.", "The gap of these bands, 0.87 eV, is well under HSE06's, 1.76, so their edges may be other states than the real ones, or have other shapes.", "The remaining notes are on the crystal's structure and ground state.", "The ground state's moments on plutonium are the spins alone, without the orbital moments that spin–orbit coupling brings. The real moments on plutonium, and their order, may be quite different, or they may vanish.", "The magnetic order is undecided, since the lowest states are too close to rank with confidence.", "The gap depends on the order: in r²SCAN+rVV10 and on the same k-points, another state, with opposed spins and no net moment, has a gap that is 0.13 eV wider."]}, "run_times": {"this_property": ["r²SCAN+rVV10 single point with band energies, 6 runs (12 atoms, 144 k-points, spin-polarised): from 2.8 min (bands at 320 k-points) to 3.5 min (bands at 86 k-points) on 16 vCPUs (Intel Xeon), summing to 18 min.", "BoltzTraP2, band interpolation and Boltzmann transport (12 atoms, 8 bands, 610 irreducible k-points): 6 s on 4 vCPUs (AMD EPYC).", "Together these used 4.9 vCPU-hours."]}}